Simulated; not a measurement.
{"formula": "Ni3AlSi", "space_group": "C2/m", "property": "Bader charges", "method": {"name": "r²SCAN, with Bader's analysis of the density", "program": "our DFT code", "known_error": "In our tests on over 100 crystals, our DFT code's and VASP's mean charges of an element differed by 0.01 e in the median, and by about 0.3 e at most, in perchlorates, where our DFT code's match a calculation with all the electrons."}, "notes": ["Sites are numbered by element in the order of the structure's list, and are given only where an element's atoms differ by 0.05 e or more.", "A Bader charge is not an oxidation state: in a salt it's usually smaller, and in an alloy it also counts how the atoms share the space.", "Our own script averages the atoms' charges, and gives any maximum of the density on a bond between two like atoms of a non-metal or metalloid to those atoms.", "Electrons between the atoms, as in an electride, count as an atom's unless the density has a maximum there."], "structure": {"cell": {"a": 12.879, "b": 3.774, "c": 4.892, "beta": 111.56}, "sites": [["Ni", "2a", 0, 0, 0], ["Ni", "2c", 0, 0, 0.5], ["Ni", "4i", 0.2114, 0, 0.1371], ["Ni", "4i", 0.3819, 0, 0.6378], ["Al", "4i", 0.4121, 0, 0.1609], ["Si", "4i", 0.194, 0, 0.619]], "relaxed_in": "r²SCAN", "starting_structure": "a calculated one from the Alexandria database"}, "values": {"mean_charges_e": {"Ni": -0.79, "Al": 2.01, "Si": 0.36}, "charges_of_unlike_sites_e": {"Ni1": -0.78, "Ni2": -0.87, "Ni3": -0.68, "Ni4": -0.87}, "mean_basin_volumes_Å3": {"Ni": 13.0, "Al": 5.2, "Si": 11.1}}, "ground_state": {"method": "r²SCAN", "program": "our DFT code", "energy_above_hull_meV_per_atom": 45, "magnetic_order": "none"}, "run_times": {"this_property": ["Our DFT code, r²SCAN single point with Bader charges (10 atoms, 960 k-points): 27 s on 16 vCPUs (AMD EPYC)."]}}